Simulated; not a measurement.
{"series": "Ions by the loss of F from CFₙ, in the gas", "what_changes": "the number of F ligands, n", "about": "These values are gathered from the members' own records, and the series may have further members that aren't given here. A pair of members is compared in the methods that have both. The methods disagree on it if two put it in opposite orders, each by more than any stated margin, and it's otherwise too close to tell if one is within that margin. Signs are counted likewise. A percentage is null where the mean size is within the margin. Agreement between methods doesn't show that they're right.", "quantities": [{"quantity": "the threshold at 0 K of dissociative attachment, with the electron on what is lost, in eV", "methods_and_checks": ["A threshold is the least energy that an electron has to bring for the parts at rest, with no barrier or resonance calculated, and a negative one means that the step gives out energy. Single points in PySCF, in a triple-zeta basis with diffuse functions (quadruple zeta for CCSD(T)), on ωB97X-D3(BJ) structures, with a shared spin–orbit shift and, unless the value is vertical, zero-point energy. A member may never have been made. Each ion has the lowest form that any start reached. Other isomers weren't searched for, and may lie lower. Thresholds of attachment aren't checked against measurements."], "members": [{"member": "e⁻ + CF → C + F⁻", "ωB97M-V": 2.4, "PBE0-D3(BJ)": 2.53, "r²SCAN-D4": 2.46, "B2GP-PLYP-D3(BJ)": 2.24, "CCSD(T)": 2.26}, {"member": "e⁻ + CF2 → CF + F⁻", "ωB97M-V": 2.04, "PBE0-D3(BJ)": 2.02, "r²SCAN-D4": 1.99, "B2GP-PLYP-D3(BJ)": 1.84, "CCSD(T)": 1.94}, {"member": "e⁻ + CF3 → CF2 + F⁻", "ωB97M-V": 0.2, "PBE0-D3(BJ)": 0.64, "r²SCAN-D4": 0.69, "B2GP-PLYP-D3(BJ)": 0.31, "CCSD(T)": 0.2}, {"member": "e⁻ + CF4 → CF3 + F⁻", "ωB97M-V": 2.26, "PBE0-D3(BJ)": 2.18, "r²SCAN-D4": 2.11, "B2GP-PLYP-D3(BJ)": 2.07, "CCSD(T)": 2.22}], "agreement": {"margin": 0.05, "all methods": {"on_each_member's_sign": {"agree": 4, "disagree": 0}, "on_each_pair's_order": {"agree": 5, "disagree": 0, "too_close_to_tell": 1}}, "PBE0-D3(BJ) against ωB97M-V": {"on_each_member's_sign": {"agree": 4, "disagree": 0}, "on_each_pair's_order": {"agree": 6, "disagree": 0}, "mean_difference": 0.118, "mean_absolute_difference_as_percent_of_the_mean_size": 9.7, "mean_absolute_difference_in_changes_between_members_as_percent_of_their_mean_size": 25.1}, "r²SCAN-D4 against ωB97M-V": {"on_each_member's_sign": {"agree": 4, "disagree": 0}, "on_each_pair's_order": {"agree": 6, "disagree": 0}, "mean_difference": 0.0875, "mean_absolute_difference_as_percent_of_the_mean_size": 10.9, "mean_absolute_difference_in_changes_between_members_as_percent_of_their_mean_size": 29.8}, "B2GP-PLYP-D3(BJ) against ωB97M-V": {"on_each_member's_sign": {"agree": 4, "disagree": 0}, "on_each_pair's_order": {"agree": 6, "disagree": 0}, "mean_difference": -0.11, "mean_absolute_difference_as_percent_of_the_mean_size": 9.6, "mean_absolute_difference_in_changes_between_members_as_percent_of_their_mean_size": 14.1}, "CCSD(T) against ωB97M-V": {"on_each_member's_sign": {"agree": 4, "disagree": 0}, "on_each_pair's_order": {"agree": 5, "disagree": 0, "too_close_to_tell": 1}, "mean_difference": -0.07, "mean_absolute_difference_as_percent_of_the_mean_size": 4.1, "mean_absolute_difference_in_changes_between_members_as_percent_of_their_mean_size": 7.0}}}, {"quantity": "the threshold at 0 K of dissociative ionisation, in eV", "methods_and_checks": ["A threshold is the least energy that an electron has to bring for the parts at rest, with no barrier or resonance calculated, and a negative one means that the step gives out energy. Single points in PySCF, in a triple-zeta basis with diffuse functions (quadruple zeta for CCSD(T)), on ωB97X-D3(BJ) structures, with a shared spin–orbit shift and, unless the value is vertical, zero-point energy. A member may never have been made. Each ion has the lowest form that any start reached. Other isomers weren't searched for, and may lie lower. The check that follows covers only the members that are marked as within it. On 16 measured thresholds of dissociative ionisation (of halomethanes, three hydrides and three carbonyls), ωB97M-V is off by a mean of 0.25 eV (2.1%), which passes the limit of 3% that was set beforehand, as do its trends."], "members": [{"member": "e⁻ + CF → C⁺ + F + 2 e⁻", "ωB97M-V": 17.04, "PBE0-D3(BJ)": 17.25, "r²SCAN-D4": 17.41, "B2GP-PLYP-D3(BJ)": 16.91, "CCSD(T)": 16.81}, {"member": "e⁻ + CF2 → CF⁺ + F + 2 e⁻", "note": "It's within the check.", "ωB97M-V": 14.47, "PBE0-D3(BJ)": 14.63, "r²SCAN-D4": 14.73, "B2GP-PLYP-D3(BJ)": 14.43, "CCSD(T)": 14.35}, {"member": "e⁻ + CF3 → CF2⁺ + F + 2 e⁻", "ωB97M-V": 14.93, "PBE0-D3(BJ)": 14.99, "r²SCAN-D4": 15.0, "B2GP-PLYP-D3(BJ)": 14.91, "CCSD(T)": 14.96}, {"member": "e⁻ + CF4 → CF3⁺ + F + 2 e⁻", "note": "It's within the check.", "ωB97M-V": 14.51, "PBE0-D3(BJ)": 14.48, "r²SCAN-D4": 14.51, "B2GP-PLYP-D3(BJ)": 14.5, "CCSD(T)": 14.6}], "agreement": {"margin": 0.05, "all methods": {"on_each_member's_sign": {"agree": 4, "disagree": 0}, "on_each_pair's_order": {"agree": 5, "disagree": 1}}, "PBE0-D3(BJ) against ωB97M-V": {"on_each_member's_sign": {"agree": 4, "disagree": 0}, "on_each_pair's_order": {"agree": 5, "disagree": 0, "too_close_to_tell": 1}, "mean_difference": 0.1, "mean_absolute_difference_as_percent_of_the_mean_size": 0.8, "mean_absolute_difference_in_changes_between_members_as_percent_of_their_mean_size": 10.1}, "r²SCAN-D4 against ωB97M-V": {"on_each_member's_sign": {"agree": 4, "disagree": 0}, "on_each_pair's_order": {"agree": 5, "disagree": 0, "too_close_to_tell": 1}, "mean_difference": 0.175, "mean_absolute_difference_as_percent_of_the_mean_size": 1.1, "mean_absolute_difference_in_changes_between_members_as_percent_of_their_mean_size": 16.0}, "B2GP-PLYP-D3(BJ) against ωB97M-V": {"on_each_member's_sign": {"agree": 4, "disagree": 0}, "on_each_pair's_order": {"agree": 5, "disagree": 0, "too_close_to_tell": 1}, "mean_difference": -0.05, "mean_absolute_difference_as_percent_of_the_mean_size": 0.3, "mean_absolute_difference_in_changes_between_members_as_percent_of_their_mean_size": 4.7}, "CCSD(T) against ωB97M-V": {"on_each_member's_sign": {"agree": 4, "disagree": 0}, "on_each_pair's_order": {"agree": 5, "disagree": 0, "too_close_to_tell": 1}, "mean_difference": -0.0575, "mean_absolute_difference_as_percent_of_the_mean_size": 0.8, "mean_absolute_difference_in_changes_between_members_as_percent_of_their_mean_size": 13.7}}}, {"quantity": "the threshold at 0 K of dissociative attachment, with the electron on what remains, in eV", "methods_and_checks": ["A threshold is the least energy that an electron has to bring for the parts at rest, with no barrier or resonance calculated, and a negative one means that the step gives out energy. Single points in PySCF, in a triple-zeta basis with diffuse functions (quadruple zeta for CCSD(T)), on ωB97X-D3(BJ) structures, with a shared spin–orbit shift and, unless the value is vertical, zero-point energy. A member may never have been made. Each ion has the lowest form that any start reached. Other isomers weren't searched for, and may lie lower. Thresholds of attachment aren't checked against measurements."], "members": [{"member": "e⁻ + CF → C⁻ + F", "ωB97M-V": 4.42, "PBE0-D3(BJ)": 4.34, "r²SCAN-D4": 4.26, "B2GP-PLYP-D3(BJ)": 4.41, "CCSD(T)": 4.36}, {"member": "e⁻ + CF2 → CF⁻ + F", "ωB97M-V": 4.92, "PBE0-D3(BJ)": 4.66, "r²SCAN-D4": 4.58, "B2GP-PLYP-D3(BJ)": 4.75, "CCSD(T)": 4.86}, {"member": "e⁻ + CF3 → CF2⁻ + F", "ωB97M-V": 3.38, "PBE0-D3(BJ)": 3.54, "r²SCAN-D4": 3.54, "B2GP-PLYP-D3(BJ)": 3.42, "CCSD(T)": 3.41}, {"member": "e⁻ + CF4 → CF3⁻ + F", "ωB97M-V": 3.76, "PBE0-D3(BJ)": 3.9, "r²SCAN-D4": 3.89, "B2GP-PLYP-D3(BJ)": 3.77, "CCSD(T)": 3.8}], "agreement": {"margin": 0.05, "all methods": {"on_each_member's_sign": {"agree": 4, "disagree": 0}, "on_each_pair's_order": {"agree": 6, "disagree": 0}}, "PBE0-D3(BJ) against ωB97M-V": {"on_each_member's_sign": {"agree": 4, "disagree": 0}, "on_each_pair's_order": {"agree": 6, "disagree": 0}, "mean_difference": -0.01, "mean_absolute_difference_as_percent_of_the_mean_size": 3.9, "mean_absolute_difference_in_changes_between_members_as_percent_of_their_mean_size": 28.0}, "r²SCAN-D4 against ωB97M-V": {"on_each_member's_sign": {"agree": 4, "disagree": 0}, "on_each_pair's_order": {"agree": 6, "disagree": 0}, "mean_difference": -0.0525, "mean_absolute_difference_as_percent_of_the_mean_size": 4.8, "mean_absolute_difference_in_changes_between_members_as_percent_of_their_mean_size": 33.9}, "B2GP-PLYP-D3(BJ) against ωB97M-V": {"on_each_member's_sign": {"agree": 4, "disagree": 0}, "on_each_pair's_order": {"agree": 6, "disagree": 0}, "mean_difference": -0.0325, "mean_absolute_difference_as_percent_of_the_mean_size": 1.4, "mean_absolute_difference_in_changes_between_members_as_percent_of_their_mean_size": 12.3}, "CCSD(T) against ωB97M-V": {"on_each_member's_sign": {"agree": 4, "disagree": 0}, "on_each_pair's_order": {"agree": 6, "disagree": 0}, "mean_difference": -0.0125, "mean_absolute_difference_as_percent_of_the_mean_size": 1.2, "mean_absolute_difference_in_changes_between_members_as_percent_of_their_mean_size": 7.4}}}]}